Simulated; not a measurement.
{"film": "amorphous Ga–Zn oxide (Ga:Zn = 5:1)", "defect": "an oxygen vacancy", "method": "Plane-wave PAW DFT in VASP 6.6.1, with the potentials In_d, Ga_d_GW, Zn, O and H, at 450 eV, in a periodic amorphous cell of about 72 metal atoms, made self-consistent at the one k-point (¼, ¼, ¼). Each run begins with a rough one in PBEsol, which in a charged cell gives a BRMIX warning, as it starts from neutral atoms. Every run is a single point at a structure that r²SCAN relaxed in our DFT code, in a cell that a learned potential had quenched. A defect's structure is a minimum from a search about one site. It needn't be the lowest there, nor its charge the stable one. The cell has one defect for about 100 O, and a uniform background cancels any charge. Its O are matched to the perfect film's by the least movement, which also names any vacant site, and a distance from the defect is from the nearest of that site and its H. r²SCAN and LAK are meta-GGAs, and HSE06 is a screened hybrid. A shift is a core electron's binding energy, as XPS sees it, less its element's mean in the perfect cell. An initial-state shift has no hole, and is that of the depth of r²SCAN's 1s level, for the metals too. A shift with the hole comes from the cost in total energy of taking an electron from one atom's O 1s, In 3d, Ga 2p or Zn 2p shell and out of the cell, while the valence electrons relax, without spin, and the atoms and the other core electrons are held. That cost less the 1s level's depth is set against its mean over eight O, or two atoms of that metal, drawn at random from the perfect cell, and the difference is added to the initial-state shift. A defect's cell is aligned with the perfect one on the levels of the half of the atoms that lie furthest from the defect. The atoms described are any hydroxyl's O, the nearest metal to any H on metal and, where electrons are trapped, the nearby metal or pair of metals whose spheres gain most s electrons in r²SCAN. Beside an H, those must also match the metals that hold the electrons in our DFT code. If that leaves no O or no metal, the most changed one is added, which is that within 4 Å whose 1s level the defect moves most, up or down. In, Ga and Zn count as bonded to O within 2.65, 2.35 and 2.5 Å, and to H within 2.45, 2.2 and 2.25, and H to O within 1.3.", "film's_making": "The film is modelled by 8 cubic, periodic and stoichiometric cells of 174 atoms, with no surface and no hydrogen of their own. A learned potential cooled each from a melt, at 10 K/ps from 1,900 to 700 K, at no pressure. r²SCAN relaxed the cells to zero pressure, though a cube keeps a shear stress of about 1 GPa, and aged them: it put a vacancy (neutral, and +2) or a proton at each O, or a hydride beside each metal atom, relaxed, undid that and relaxed again, and kept any form that was over 0.04 eV lower with no O–O or metal–metal bond. A wider search can still find lower ones. A sputtered or ALD film isn't made so, and its structure may differ.", "known_errors": "An initial-state shift can have the wrong sign beside a defect: in our first 450 or so defects, r²SCAN's hole added 0.4 to 1.0 eV at a hydroxyl, and took 0.3 to 1.0 eV from a metal with trapped electrons, 0.2 ± 0.1 from a hydride's metal and 0.1 ± 0.2 from an O beside a vacancy. Beside a charged defect that was alone, with no free carriers, the shifts would be roughly 0.2 eV higher for each positive charge and lower for each negative one, which can be 100% of them, and that isn't added. The few drawn atoms leave the zero of the shifts with a hole unsure by about 0.04 eV, or 8% of a shift of 0.5 eV. In five defects' cells, a cutoff of 600 eV or four k-points moved r²SCAN's shifts by at most 0.01 eV, or 2% of their mean size. Between gases, such shifts were within about 5% of those of PySCF with all electrons, though each metal had only two or three gases. No larger cell was tried, and no second code has repeated a film.", "lab_check": "Against hydroxyls' measured O 1s shifts in eight crystalline hydroxides and oxyhydroxides, r²SCAN's were 14% (0.16 eV) off on average, mostly too small, which passes our bar of 25%. LAK's and HSE06's were 12% off. In amorphous InGaZnO₄, ZnGa₂O₄ and ZnAl₂O₄, seven separations of O 1s from a metal's line, less the same in that metal's own oxide, were 92% (0.23 eV) off in r²SCAN, which misses that bar, though the sources themselves scatter by 0.1 to 0.3 eV. The shifts of metal–metal bonds in GaSe and InSe had the right sign and were 33% too small, but are too few for a test. No shift at a vacancy or a hydride was checked.", "series": "XPS shifts: oxygen vacancies in amorphous Ga–Zn oxide (Ga:Zn = 5:1)", "cell": {"name": "cell 1, site 154", "atoms_with_no_defect": "Ga60 Zn12 O102", "side_Å": 12.77, "film's_density_g/cm³": 5.2}, "charge": "+2", "metals_about_the_vacant_site_in_the_perfect_film": "Ga3", "atoms_within_4_Å_of_the_defect_or_described_below,_by_their_numbers_in_this_cell,_xyz_in_Å": "the vacant site: 0.00 0.00 0.00; Ga 50: -0.55 -0.79 2.04; Ga 53: 0.62 -1.74 -1.41; O 105: -1.18 -1.29 -1.75; O 74: 0.31 0.79 2.36; O 137: -2.58 0.30 0.29; Ga 31: -2.48 -1.39 -0.44; O 125: -1.70 -2.12 1.09; O 169: 0.54 -2.90 0.00; O 130: 2.15 -0.87 -1.85; Ga 19: -2.23 1.95 -0.52; O 117: -1.33 2.76 0.83; Zn 70: 0.22 2.73 1.88; O 123: 0.61 -2.04 2.69; O 96: -1.48 2.11 -2.27; O 72: -2.14 -0.51 3.00; O 163: 3.08 -2.11 0.59; O 75: 2.83 0.25 2.54; Ga 1: 1.77 -3.03 1.59; O 152: 2.97 2.49 -0.02; O 109: 1.19 1.98 -3.16", "about_this_form": ["The perfect film here is a lower form of the cell, to which the search for this defect led, though the drawn atoms are the first form's.", "The film doesn't go back once this defect is undone, so its changes include a lasting rearrangement."], "atoms": [{"line": "O 1s of atom 125", "is": "the most changed O within 4 Å", "neighbours_(and_how_many_O_each_metal_has)": "Ga at 1.87 Å (4 O), Ga at 1.96 Å (5 O), Ga at 2.00 Å (4 O), Ga at 2.25 Å (5 O)", "from_the_defect_Å": 2.92, "in_the_perfect_film": "Ga at 1.83 Å (4 O), Ga at 1.89 Å (5 O), Ga at 1.98 Å (5 O)", "moved_from_there_Å": 0.27, "initial-state_shift_in_r²SCAN_eV": 0.94, "of_which_the_change_from_the_perfect_film_eV": 0.83, "shift_with_the_hole_eV": {"r²SCAN": 0.79, "LAK": 0.77, "HSE06": 0.83}}, {"line": "Zn 2p of atom 70", "is": "the most changed metal within 4 Å", "neighbours": "O at 1.87, 1.98, 2.00 and 2.47 Å; nearest metal Zn at 2.87 Å", "from_the_defect_Å": 3.32, "in_the_perfect_film": "O at 1.93, 2.07, 2.09, 2.11 and 2.39 Å; nearest metal Ga at 2.95 Å", "moved_from_there_Å": 0.45, "initial-state_shift_in_r²SCAN_eV": 0.56, "of_which_the_change_from_the_perfect_film_eV": 0.59, "shift_with_the_hole_eV": {"r²SCAN": 0.53, "LAK": 0.58, "HSE06": 0.57}}], "other_atoms_within_4_Å": {"columns": "the atom (and its neighbours), its distance from the defect in Å, its initial-state shift in r²SCAN, and the change in that from the perfect film, in eV", "rows": ["Ga 50 (4 O) 2.25 0.60 0.56", "Ga 53 (4 O, was 5 O) 2.32 0.64 0.35", "O 105 (Ga3) 2.47 1.21 0.62", "O 74 (Ga2Zn) 2.50 -0.11 0.47", "O 137 (Ga3) 2.62 0.88 0.56", "Ga 31 (4 O) 2.88 0.59 0.47", "O 169 (Ga3, was Ga4) 2.95 0.39 0.11", "O 130 (Ga3) 2.97 0.01 0.36", "Ga 19 (4 O) 3.00 0.10 -0.15", "O 117 (GaZn2) 3.18 -0.45 0.08", "O 123 (Ga2Zn) 3.43 -0.11 0.08", "O 96 (Ga3) 3.43 0.15 -0.28", "O 72 (Ga4, was Ga3) 3.72 0.67 0.14", "O 163 (Ga3) 3.78 -0.19 -0.01", "O 75 (Ga3) 3.81 -0.04 -0.03", "Ga 1 (5 O) 3.85 0.04 -0.02", "O 152 (Ga3) 3.88 0.25 0.08", "O 109 (Ga3) 3.92 -0.10 0.07"]}, "initial-state_shifts_in_r²SCAN_of_the_cell's_101_O": {"mean_change_from_the_perfect_film_of_the_14_within_4_Å_eV": 0.22, "greatest_eV": {"here": 1.21, "at_the_same_sites_in_the_perfect_film": 0.85}, "number_over_+0.8_eV": {"here": 4, "at_the_same_sites_in_the_perfect_film": 3}}, "rough_addition_to_the_shifts_beside_the_defect_if_it_were_alone,_with_no_background_or_free_carriers,_as_a_point_charge_in_the_film's_calculated_static_permittivity_eV": 0.48, "mean_seconds_for_one_hole_on_16_vCPUs,_with_the_last_two_starting_from_r²SCAN's_orbitals": {"the start in PBEsol": 216, "r²SCAN": 230, "LAK": 257, "HSE06": 2299}, "run_times": ["r²SCAN ground state, with core levels and field gradients, in VASP, 2 runs (173 to 174 atoms): 597 to 809 s each on 16 vCPUs (AMD EPYC).", "single points with a core hole in r²SCAN, then LAK, then HSE06, in VASP, 2 runs (173 atoms): 2,615 to 3,394 s each on 16 vCPUs (Intel Xeon).", "LAK ground state, with core levels and field gradients, in VASP (173 atoms): 793 s on 16 vCPUs (AMD EPYC).", "HSE06 ground state, with core levels and field gradients, in VASP (173 atoms): 3,157 s on 16 vCPUs (AMD EPYC)."]}